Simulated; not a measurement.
{"formula": "Ba2AgGaSe5", "space_group": "Cmc2_1", "property": "spin–orbit splittings at the band edges", "method": {"name": "r²SCAN with spin–orbit coupling", "program": "dft", "known_error": "In our tests on 11 semiconductors with no atom heavier than tellurium, r²SCAN's split-off energies were typically 5% under the measured ones (in Carrier and Wei, arXiv:cond-mat/0403409), while its gaps are usually too narrow, and its spin splittings have had only one test against measurement (Sakano et al., arXiv:1205.3005)."}, "notes": ["The bands, and so the gap, were made self-consistent with spin–orbit coupling, with no atom moved.", "Coordinates of k are in the reciprocal axes of the conventional cell.", "The remaining notes are on the crystal's structure and ground state.", "r²SCAN+rVV10 puts Cu's and Ag's filled d levels too high, so such a compound's gap is typically 0.6 to 1.1 eV too narrow, and can close."], "values": {"r²SCAN_gap_without_the_coupling_eV": 0.38, "r²SCAN_gap_with_the_coupling_eV": 0.38, "valence_top_at": "zone-boundary point k = (0, 1, 0)", "conduction_bottom_at": "zone-boundary point k = (0, 1, 0)", "valence_spin_splitting_meV": 0, "valence_spin_splitting_coefficient_α_eV_Å": "under 0.05", "conduction_spin_splitting_meV": 0, "conduction_spin_splitting_coefficient_α_eV_Å": "under 0.05"}, "structure": {"cell": {"a": 4.258, "b": 21.344, "c": 10.996}, "sites": [["Ag", "4a", 0, 0.1852, 0], ["Ba", "4a", 0, 0.0534, 0.2197], ["Ba", "4a", 0, 0.1793, 0.5952], ["Ga", "4a", 0, 0.4049, 0.337], ["Se", "4a", 0, 0.0523, 0.9305], ["Se", "4a", 0, 0.293, 0.3465], ["Se", "4a", 0, 0.3302, 0.6643], ["Se", "4a", 0, 0.3648, 0.8766], ["Se", "4a", 0, 0.4398, 0.1323]], "relaxed_in": "r²SCAN+rVV10", "starting_structure": "a calculated one from the Alexandria database"}, "ground_state": {"method": "r²SCAN+rVV10", "program": "dft", "energy_above_hull_meV_per_atom": 81, "magnetic_order": "none"}, "notes_on_the_results": {"notes": ["Without the coupling, neither edge is a threefold level that lies clear of the other bands, so no split-off energy is given.", "Spins at the valence edge: the band's two branches lie within 1 meV of each other. Near the zone-boundary point k = (0, 1, 0) they have no splitting that is linear in k, or one with a coefficient under 0.05 eV Å. The fit gives about 0.031, which is too small to be resolved here.", "Spins at the conduction edge: the band's two branches lie within 1 meV of each other. Near the zone-boundary point k = (0, 1, 0) they have no splitting that is linear in k, or one with a coefficient under 0.05 eV Å. The fit gives about 0.027, which is too small to be resolved here."]}, "run_times": {"this_property": ["r²SCAN single point, 2 runs (18 atoms): 24 s (24 k-points) and 50 s (80 k-points) on 4 vCPUs (AMD EPYC).", "r²SCAN single point with band energies (18 atoms, 40 k-points, bands at 69 k-points): 34 s on 16 vCPUs (Intel Xeon).", "r²SCAN single point with band energies (18 atoms, 40 k-points, bands at 11 k-points): 42 s on 4 vCPUs (AMD EPYC).", "r²SCAN+SOC single point with band energies (18 atoms, 40 k-points, with a search for the band edges over many further k-points): 2.1 min on 16 vCPUs (AMD EPYC).", "Together these used 50 vCPU-minutes."]}}